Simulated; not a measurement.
{"fragment": "Pt(CH3C(O)CHC(CH2)O)", "formula": "PtC5H6O2", "face": "Pt(111)", "about": "Part of a network of reactions for the thermal atomic layer deposition of Pt on itself. The slab was cut from the crystal at rev-vdW-DF2's lattice (a = 3.954 Å), and is 6.8 Å thick, with its lowest 50% of atoms held. In rev-vdW-DF2's tests of this slab with Cl, CO and an adatom, a finer k-mesh than the energies' moved an energy of adsorption by up to 0.02 eV (1.5%), a wider cell (where the site was the same) by 0.03 eV (1.7%), and more held layers by 0.04 eV (2.7%), where the percentages are of those energies' mean size.", "method": "Plane-wave PAW DFT. rev-vdW-DF2 made the structures and vibrations, from starts that learned potentials proposed, and r²SCAN+rVV10, optB88-vdW and RPBE are single points on those structures. optB88-vdW is close kin to rev-vdW-DF2, so their agreement shows little, and RPBE has no dispersion, so it binds large fragments too weakly. A star marks what is adsorbed. Each fragment is alone in its cell on a clean face, where a film that grows is crowded and rough. Energies are electronic, with no zero-point energy unless they say so. The slab is Pt76, with its lowest 38 atoms held, in a cell of 1.29 nm² by 25 Å, with a dipole correction. Its k-mesh is 2×2 shifted for structures and 3×3 shifted for energies, which are extrapolated from a Gaussian smearing of 0.2 eV. Each energy had a search for lower electronic states. rev-vdW-DF2's also tested for a magnet, and the other methods have spin only where it found one. Free molecules and solids were relaxed in rev-vdW-DF2 too, in cells and meshes of their own, and each method has one cutoff for them and the slab. Atoms count as bonded within 1.22 times the sum of their covalent radii plus 0.1 Å, and hollows of different stacking aren't told apart. Wavenumbers are with the slab held still, so by the reduced mass the stretch of a bond to one of its atoms is too low, by up to about half where that atom is much the lighter.", "search": "The learned potential PET-MAD relaxed 112 starts, which were made by docking it at random sites. It then tried 96 changes to the lowest. Another learned potential relaxed 144 more starts. DFT relaxed 5 of the proposed structures.", "known_errors": ["Against 9 binding energies of H, O and small molecules on Ru, Rh and Ir, derived from measurements, the mean absolute error was 0.33 eV (29% of the mean size) in rev-vdW-DF2, 0.49 (43%) in r²SCAN+rVV10, 0.33 (29%) in optB88-vdW and 0.29 (25%) in RPBE. In rev-vdW-DF2, all of them were too strong. RPBE's error is mostly that of NH₃ and two alkanes, which it binds too weakly or not at all. In rev-vdW-DF2, 7 differences between them of over 0.2 eV (0.61 on average) were 25% off, and 100% had the right sign. So rev-vdW-DF2 missed our pass mark (0.2 eV and 25%, with differences under 50% off and 85% right in sign). Trends between faces are barely tested. No measured case had a halogen, a precursor or a large ligand, or was on Mo or a compound.", "In all 26 whole reactions that were checked against tabulated enthalpies (of metal halides, carbonyls and RuO₄), all four methods put the way from the gaseous precursor to the film too far uphill, by a mean 1.6 to 1.9 eV a molecule (47% to 57% of the mean size). Their spread doesn't show this error, and how it's shared among the steps is unknown.", "A random 75 early fragments were searched again, about three times as hard and from another seed. In rev-vdW-DF2 that found a state over 0.1 eV lower (3% of a mean formation energy) in 6 of them, by at most 0.8 eV. The larger ones among them had had about 50 to 65 starts on PET-MAD, where later ones have 112."], "first_starts_that_became_something_else_on_PET-MAD": {"Pt* + CH3C(O)CHC(CH2)O*": 1}, "formation_energy_eV": {"reaction": "Pt(solid) + 5 CH4(g) + 2 H2O(g) → Pt(CH3C(O)CHC(CH2)O)* + 9 H2(g)", "rev-vdW-DF2": 5.64, "r²SCAN+rVV10": 5.98, "optB88-vdW": 5.42, "RPBE": 7.92, "range": "2.50 eV, 40% of their mean size (0.56 eV without RPBE)", "signs": "agree"}, "in_rev-vdW-DF2": {"bonded": "Pt to 3 Pt; C to 1 Pt (×2)", "bonds_to_the_slab_Å": {"Pt1–Pt(s)": [2.53, 2.57, 2.65], "C2–Pt(s)": [2.11], "C7–Pt(s)": [2.19]}, "own_bonds_Å": {"C2–C5": 1.46, "Pt1–O6": 2.16, "C5–O6": 1.27, "C5–C7": 1.5, "C7–C9": 1.47, "C9–C10": 1.5, "Pt1–O14": 2.12, "C9–O14": 1.26}, "bader_charge_e": 0.13, "bader_charges_e": {"Pt1": 0.4, "C2": -0.06, "C5": 0.8, "O6": -1.04, "C7": -0.08, "C9": 0.82, "C10": 0.01, "O14": -1.03}, "work_function_eV": {"clean": 5.95, "with_it": 5.05}, "d_band_centre_of_the_bonded_atoms_when_clean_eV": -2.18, "largest_move_of_a_slab_atom_Å": 0.23, "wavenumbers_cm-1": "66 77 96 108 127 142 165 179 215 226 262 301 385 413 450 525 571 655 674 764 813 906 921 975 995 1000 1026 1136 1196 1323 1340 1394 1402 1418 1434 1489 2931 2977 2985 2994 3054 3070", "poses_and_their_eV_above_it_on_the_structures_mesh": [["Pt to 3 Pt; C to 1 Pt (×2)", 0.0], ["Pt to 3 Pt; C to 1 Pt (×2)", 0.04], ["Pt to 3 Pt; C to 1 Pt (×2); O to 1 Pt", 0.18], ["Pt to 3 Pt; C to 1 Pt (×2); O to 1 Pt", 0.27]], "structure_Å": "Pt1 0.00 0.00 1.94; C2 -3.63 2.09 2.28; H3 -4.27 1.29 2.66; H4 -3.97 3.09 2.55; C5 -2.20 1.84 2.51; O6 -1.83 0.68 2.87; C7 -1.27 3.00 2.32; H8 -1.73 3.93 2.69; C9 0.10 2.84 2.85; C10 0.79 4.04 3.42; H11 0.46 4.16 4.47; H12 0.52 4.95 2.87; H13 1.88 3.90 3.41; O14 0.70 1.73 2.94; Pt(s) 1.73 -0.26 0.06; Pt(s) -0.60 -1.86 0.16; Pt(s) -1.00 0.95 -0.19; Pt(s) -3.58 2.01 0.17; Pt(s) -1.22 3.63 0.23"}, "run_times": ["a search for a fragment's poses with the learned potential PET-MAD (90 atoms): 852 s on 16 vCPUs (AMD EPYC).", "relaxations with a learned potential, and not DFT (90 atoms): 26 s on one shared H100.", "rev-vdW-DF2 relaxation of a slab, 6 runs (76 to 90 atoms): 85 to 385 s each on 16 vCPUs (AMD EPYC, Intel Xeon).", "rev-vdW-DF2 single point on a slab, with a search for lower electronic states, 3 runs (76 to 90 atoms): 26 to 1,187 s each on 16 vCPUs (AMD EPYC, Intel Xeon).", "r²SCAN+rVV10 single point on a slab, with a search for lower electronic states, 2 runs (76 to 90 atoms): 201 to 1,279 s each on 16 vCPUs (AMD EPYC, Intel Xeon).", "optB88-vdW single point on a slab, with a search for lower electronic states, 2 runs (76 to 90 atoms): 106 to 195 s each on 16 vCPUs (AMD EPYC, Intel Xeon).", "RPBE single point on a slab, with a search for lower electronic states, 2 runs (76 to 90 atoms): 65 to 88 s each on 16 vCPUs (AMD EPYC, Intel Xeon).", "rev-vdW-DF2 force constants of an adsorbate by finite differences in the DFT code, 3 runs (90 atoms): 803 to 1,333 s each on 16 vCPUs (AMD EPYC, Intel Xeon)."]}